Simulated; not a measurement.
{"formula": "Y2Al3", "space_group": "Fdd2", "property": "relaxed structure and formation energy", "method": {"name": "r²SCAN", "program": "dft", "known_error": "On alloys and other crystals with few anions or none in our tests, it missed measured formation enthalpies by 0.05 eV per atom and volumes by 1.5% on average. Its competing phases and elements may have used one too. Put on one zero, their energies agreed within 0.13 meV per atom in nine of ten, but about one magnetic run in fifty ended in another state."}, "notes": ["A learned potential took the relaxation's first steps, and DFT finished it. No distortion of lower symmetry was looked for, except any that an order of spins or orbitals brings, so the crystal may be unstable against one.", "The hull is built from a list of measured and predicted phases of these elements, in the same method. Most of those were relaxed by a learned potential and then loosely by DFT, which in a few left the potential's cell as it was.", "In our tests the cohesive energies of 22 transition metals missed by 0.4 eV per atom on average, and a compound carries its elements' errors in proportion.", "The states at the Fermi level are averaged over about 0.1 eV.", "A label such as Al1 counts that element's sites, in the structure's order.", "The formation energy is relative to hcp Y (ferromagnetic in r²SCAN, unlike the real metal; the moments lower that metal by about 40 meV per Y atom) and fcc Al.", "Our list of phases has no other structure of this formula, so none was compared."], "caution": "Some of these results are doubtful; see the notes after them.", "structure": {"cell": {"a": 10.136, "b": 15.065, "c": 5.906}, "sites": [["Y", "16b", 0.0777, 0.1986, 0], ["Al", "8a", 0, 0, 0.1859], ["Al", "16b", 0.0734, 0.1207, 0.5024]], "relaxed_in": "r²SCAN", "before_relaxation": {"source": "a calculated one from the Alexandria database", "space_group": "Fdd2", "cell": {"a": 10.18, "b": 14.994, "c": 5.926}, "sites": [["Y", "16b", 0.0769, 0.1983, 0], ["Al", "8a", 0, 0, 0.1784], ["Al", "16b", 0.0726, 0.1201, 0.5019]]}}, "values": {"formation_energy_eV_per_atom": -0.496, "energy_above_hull_meV_per_atom": 44, "cohesive_energy_eV_per_atom": 4.3, "band_gap_eV": 0.0, "states_at_fermi_level_per_eV_per_atom": 0.72, "unenhanced_sommerfeld_coefficient_mJ_per_K2_per_mol_of_atoms": 1.7, "density_g_per_cm3": 3.81, "volume_Å3_per_atom": 22.55, "magnetic_order": "ferromagnetic", "kind_of_order_is_decided_in_this_method": false, "net_moment_μB_per_formula_unit": 0.18, "dimensions_of_bonding": 3, "is_polar": true, "nearest_neighbours_Å": {"Al–Al": 2.67, "Y–Al": 3.07}, "neighbours": {"Y": "9 Al at 3.07 to 3.43 Å and 4 Y (2 at 3.68 and 2 at 3.69 Å)", "Al1": "4 Al (2 at 2.67 and 2 at 2.71 Å) and 6 Y (2 at 3.21, 2 at 3.28 and 2 at 3.43 Å)", "Al2": "4 Al (1 at 2.67, 1 at 2.71 and 2 at 2.94 Å) and 6 Y at 3.07 to 3.19 Å"}, "lowest_mixture_of_other_formulas": [{"formula": "YAl2", "space_group": "Fd-3m", "share_of_atoms": 0.6, "formation_energy_eV_per_atom": -0.581, "structure_is_from": "the Materials Project"}, {"formula": "YAl", "space_group": "Pbcm", "share_of_atoms": 0.4, "formation_energy_eV_per_atom": -0.479, "structure_is_by_analogy": true}], "energy_above_that_mixture_meV_per_atom": 44}, "notes_on_the_results": {"notes": ["Its moments are too faint for the states to be ranked, so the kind of order isn't decided.", "The relaxed crystal is itself among the listed phases, one from Alexandria.", "DFT often gives a metal weak moments that the real one lacks, so this one's may not be real."]}, "run_times": {"relaxation_and_ground_state": ["The learned potential PET-MAD, first guess at the structure, which DFT may not use (10 atoms): 12 s on 4 vCPUs (AMD EPYC).", "r²SCAN single point, 5 runs (10 atoms): from 10 s (144 k-points, light settings) to 35 s (144 k-points, spin-polarised, light settings) on 4 vCPUs (AMD EPYC), summing to 2.1 min.", "r²SCAN single point, 6 runs (spin-polarised): from 10 s (10 atoms, 144 k-points, light settings) to 37 s (10 atoms, 448 k-points) on 16 vCPUs (AMD EPYC), summing to 1.8 min.", "r²SCAN relaxation (10 atoms, 192 k-points, spin-polarised, 5 steps): 31 s on 16 vCPUs (AMD EPYC).", "r²SCAN single point with band energies (10 atoms, 448 k-points, bands at 198 k-points, spin-polarised): 41 s on 16 vCPUs (AMD EPYC).", "Together these used 57 vCPU-minutes."]}}